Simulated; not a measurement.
{"formula": "Tl3BiNp2O9", "space_group": "P-3m1", "property": "altermagnetism and spin splitting", "method": {"name": "r²SCAN+U (U = 1 eV on Np)", "program": "dft", "known_error": "Its classing of a given order agreed with a second analysis for all 137 antiferromagnets in our tests, so it is as sure as the calculated order and structure."}, "notes": ["In the calculated order, spins are opposed in all of the Np–Np pairs at 4.29 Å and in none at 6.13 Å. The real crystal's pattern can be another.", "The values leave out spin–orbit coupling.", "The remaining notes are on the crystal's structure and ground state.", "The moments on neptunium are the spins alone, without the orbital moment, which opposes the spin and is usually as large or larger. The real moments on neptunium, and their order, may be quite different, or they may vanish.", "With spin–orbit coupling a gap in r²SCAN+U is usually too narrow, so it needn't be nearer the real one than the gap without.", "r²SCAN+U can choose the wrong magnetic order, or give one to a crystal that really has none."], "values": {"is_altermagnet": false, "largest_spin_moment_within_a_sphere_μB": 1.11}, "structure": {"cell": {"a": 6.126, "c": 7.523}, "sites": [["Tl", "1a", 0, 0, 0], ["Tl", "2d", "1/3", "2/3", 0.3404], ["Bi", "1b", 0, 0, 0.5], ["Np", "2d", "1/3", "2/3", 0.8383], ["O", "3e", 0.5, 0, 0], ["O", "6i", 0.178, 0.822, 0.6836]], "relaxed_in": "r²SCAN+U (U = 1 eV on Np)", "starting_structure": "a calculated one from the Alexandria database"}, "ground_state": {"method": "r²SCAN+U", "program": "dft", "energy_above_hull_meV_per_atom": 37, "magnetic_order": "antiferromagnetic"}, "notes_on_the_results": {"notes": ["It isn't an altermagnet, since an inversion takes one spin's atoms to the other's, which makes the two spins' bands the same at every k-point. None of the orders that were searched is one."]}}